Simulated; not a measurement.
{"material": "amorphous Fe₅₆B₂₆Cr₁₈", "nominal_atomic_percent": {"B": 26.0, "Cr": 18.0, "Fe": 56.0}, "how_its_cells_were_made": "The learned potential PET-OMat-S 1.0 cooled 4 melts of about 100 atoms (starting temperature 2300 to 2500 K) at 64 to 69 K/ps, with its pressure corrected to DFT's, to 45% of their starting temperature, and then to 300 K in a few ps. VASP, in r²SCAN at one k-point, with collinear spin from a ferromagnetic start, then relaxed each glass's atoms and volume at 0 K. So fast a quench leaves more disorder than a real glass has, and the composition may really crystallise or unmix.", "cell": "Number 3 of 4. One cell's values scatter about the glass's.", "atoms_in_the_cell": {"B": 26, "Cr": 18, "Fe": 56}, "structure": {"method": "A learned potential's quench, relaxed in r²SCAN by VASP.", "cubic_cell_side_angstrom": 10.107, "positions_angstrom": {"B": [[3.35, 6.9, 0.45], [7.34, 8.47, 5.66], [2.77, 9.77, 2.38], [0.07, 4.84, 3.88], [6.22, 9.52, 1.99], [1.18, 4.29, 9.98], [6.0, 3.63, 4.1], [8.86, 1.83, 4.23], [8.89, 2.87, 8.45], [9.28, 5.62, 7.85], [1.63, 7.67, 0.36], [6.1, 1.48, 10.1], [2.81, 6.02, 3.71], [2.18, 5.78, 7.48], [8.5, 3.21, 1.44], [4.37, 6.8, 3.62], [7.29, 2.38, 7.92], [4.34, 8.44, 6.22], [5.39, 4.63, 6.93], [2.72, 3.32, 4.98], [9.27, 8.1, 2.8], [8.1, 1.03, 7.19], [6.19, 6.11, 7.63], [7.66, 8.84, 9.09], [7.54, 6.91, 4.78], [0.01, 0.45, 0.26]], "Cr": [[4.33, 4.88, 4.83], [7.99, 6.83, 6.76], [4.41, 9.24, 3.79], [8.22, 0.75, 9.34], [1.73, 5.14, 5.45], [8.47, 9.32, 1.08], [7.2, 8.59, 3.53], [3.17, 5.1, 9.31], [0.76, 6.18, 9.16], [4.02, 1.09, 9.52], [0.28, 0.58, 5.41], [5.98, 5.21, 9.8], [0.06, 4.43, 1.84], [4.57, 0.83, 1.76], [9.74, 6.85, 1.07], [0.75, 9.07, 1.64], [7.49, 4.46, 7.71], [4.32, 1.99, 5.66]], "Fe": [[8.92, 2.69, 6.24], [1.91, 5.75, 1.32], [6.55, 2.63, 5.98], [5.96, 9.51, 10.06], [3.35, 4.04, 6.98], [2.37, 1.35, 3.69], [6.05, 0.68, 7.93], [1.86, 2.11, 6.52], [7.29, 3.06, 9.89], [8.21, 3.68, 3.59], [2.48, 7.65, 8.49], [0.03, 2.5, 10.1], [1.78, 0.09, 9.08], [6.26, 5.81, 3.23], [4.18, 2.94, 3.19], [7.49, 1.26, 1.67], [4.62, 3.22, 0.44], [6.89, 4.99, 5.42], [9.23, 0.0, 3.32], [1.5, 9.14, 4.02], [2.81, 7.68, 2.44], [4.04, 9.34, 8.03], [3.05, 10.07, 5.89], [6.28, 1.39, 3.8], [4.17, 5.32, 1.96], [5.72, 9.92, 5.73], [4.22, 6.41, 7.09], [7.71, 5.17, 1.35], [2.4, 3.29, 1.19], [0.83, 6.69, 3.45], [9.31, 5.1, 5.69], [8.65, 6.17, 3.3], [0.47, 6.89, 6.84], [3.32, 9.01, 0.43], [5.23, 3.02, 8.26], [9.97, 8.65, 9.2], [8.02, 6.82, 9.13], [7.92, 0.36, 5.29], [2.07, 4.2, 3.26], [2.37, 2.66, 8.9], [7.25, 7.45, 1.23], [0.54, 3.02, 4.63], [9.1, 4.62, 9.68], [6.31, 3.38, 2.05], [9.47, 8.1, 5.01], [6.19, 8.26, 7.54], [0.62, 4.06, 7.74], [1.92, 1.06, 1.17], [2.69, 7.45, 5.42], [1.17, 9.17, 6.96], [8.7, 9.16, 7.24], [5.57, 7.29, 5.23], [5.06, 7.71, 1.74], [10.08, 1.99, 2.43], [0.09, 1.24, 7.93], [4.96, 7.26, 9.34]]}}, "density": {"method": "The volume that VASP's r²SCAN gave after the learned potential's quench.", "known_error": "Against 31 measured amorphous metals it was 3% high on average, and its root-mean-square error in a change was 9%.", "g_per_cm3": 6.99}}